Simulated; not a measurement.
{"material": "amorphous W₇₀Al₃₀", "nominal_atomic_percent": {"Al": 30.0, "W": 70.0}, "how_its_cells_were_made": "The learned potential PET-MAD-S 1.6 cooled 6 melts of about 100 atoms (starting temperature 3200 to 3400 K) at 35 to 320 K/ps, with its pressure corrected to DFT's, to 45% of their starting temperature, and then to 300 K in a few ps. VASP, in r²SCAN at one k-point, without spin, then relaxed each glass's atoms and volume at 0 K. So fast a quench leaves more disorder than a real glass has, and the composition may really crystallise or unmix.", "cell": "Number 1 of 4. One cell's values scatter about the glass's.", "atoms_in_the_cell": {"Al": 30, "W": 70}, "structure": {"method": "A learned potential's quench, relaxed in r²SCAN by VASP.", "cubic_cell_side_angstrom": 11.657, "positions_angstrom": {"Al": [[4.3, 1.57, 3.19], [4.84, 4.18, 10.49], [8.74, 0.78, 8.68], [6.12, 4.53, 8.12], [8.37, 10.62, 4.53], [6.24, 7.13, 7.54], [3.02, 2.18, 10.26], [7.43, 2.25, 4.71], [10.53, 9.61, 5.92], [2.95, 1.52, 5.56], [2.37, 6.68, 4.86], [4.53, 8.09, 4.31], [7.6, 8.46, 9.23], [4.21, 5.78, 2.86], [10.78, 1.17, 10.29], [5.73, 3.96, 3.71], [1.68, 1.04, 8.26], [9.41, 2.6, 0.6], [1.14, 2.56, 0.35], [6.26, 0.04, 3.57], [5.93, 1.98, 8.8], [8.63, 7.37, 6.15], [0.8, 11.38, 6.07], [0.98, 7.28, 0.3], [6.57, 9.13, 5.61], [0.91, 8.59, 7.44], [9.51, 7.49, 10.78], [4.08, 11.37, 10.27], [11.47, 4.63, 11.42], [4.13, 6.0, 8.75]], "W": [[8.12, 2.94, 7.38], [6.68, 11.0, 9.63], [2.72, 7.81, 2.3], [2.96, 0.6, 0.99], [8.05, 0.7, 11.34], [7.37, 3.43, 10.34], [11.54, 6.24, 9.19], [7.44, 9.12, 0.08], [3.33, 3.34, 7.77], [10.93, 3.58, 2.4], [3.59, 8.06, 7.0], [4.22, 10.82, 5.3], [10.43, 9.0, 1.1], [9.26, 1.35, 3.08], [1.07, 3.21, 6.25], [0.46, 4.92, 4.36], [9.76, 3.36, 5.1], [5.39, 1.77, 11.47], [3.13, 4.07, 4.75], [7.47, 4.89, 5.8], [5.6, 10.89, 0.74], [1.65, 5.18, 1.77], [10.03, 8.16, 8.18], [11.15, 10.94, 8.29], [9.79, 3.54, 9.54], [3.74, 3.51, 1.17], [2.24, 4.89, 10.49], [5.35, 2.79, 6.17], [2.51, 10.17, 8.63], [10.97, 10.64, 3.53], [6.79, 0.47, 6.65], [6.12, 4.99, 1.17], [6.75, 6.57, 3.85], [1.77, 5.66, 7.38], [5.27, 7.94, 1.36], [0.24, 9.04, 10.22], [10.57, 6.18, 1.69], [8.94, 5.06, 11.55], [5.01, 8.6, 10.15], [3.94, 10.22, 2.66], [6.72, 9.19, 3.02], [11.16, 0.56, 1.31], [6.84, 2.01, 1.86], [9.31, 8.42, 3.44], [4.27, 0.44, 7.64], [11.6, 1.66, 4.41], [8.24, 4.1, 2.74], [9.5, 0.61, 5.96], [8.49, 5.82, 8.68], [10.52, 4.94, 7.07], [1.17, 9.94, 1.68], [8.34, 10.09, 7.41], [2.32, 7.54, 9.54], [9.42, 10.26, 10.29], [8.46, 10.86, 1.79], [3.79, 6.4, 0.06], [6.62, 6.42, 10.62], [0.74, 3.41, 9.06], [2.03, 9.29, 4.7], [5.38, 9.74, 7.82], [1.87, 2.64, 2.95], [9.59, 5.89, 4.16], [10.89, 1.94, 7.51], [1.27, 11.47, 10.82], [8.01, 6.92, 1.54], [11.38, 7.09, 5.74], [0.25, 7.78, 3.24], [4.75, 5.66, 5.94], [1.91, 0.05, 3.59], [3.0, 9.32, 11.63]]}}, "density": {"method": "The volume that VASP's r²SCAN gave after the learned potential's quench.", "known_error": "Against 31 measured amorphous metals it was 3% high on average, and its root-mean-square error in a change was 9%.", "g_per_cm3": 14.3}, "resistivity": {"method": "Calculated by the Kubo–Greenwood formula, in r²SCAN without spin, by our plane-wave PAW DFT code, at 500 eV on a shifted 3×3×3 mesh. The formula's delta function is broadened to a half-width of 0.1 eV at 1/e of its height. The conductivity is averaged over the axes. The structure is VASP's relaxed one, with no thermal motion, so the temperature enters only by the Fermi function. Spin–orbit coupling, localisation beyond the cell, and a real sample's impurities, voids and surfaces are left out.", "known_error": "It narrowly missed our bar on 93 measured amorphous metals with under 40% of Mn, Fe and Co. It was about 10% low on average, and the root-mean-square error of the logarithm was 26% (32% among films), against 53% for one constant. By a split made afterwards, the 71 that are based on transition metals give 21% against 28%, with 83% of clearly different pairs in the right order, where our bar is 85%. All ten that measure over 300 µΩ cm came out at 0.4 to 0.7 of that. Only one of the 93 held nitrogen, and none was a boride or phosphide of an early transition metal.", "cautions": ["Some of these results are doubtful; see the notes after them."], "at_300_k_microohm_cm": 190.0, "at_other_broadenings_microohm_cm": {"0.05 eV": 221.0, "0.2 eV": 170.0, "0.4 eV": 159.0}, "notes_on_the_results": {"cautions": ["In this cell, Bragg reflections are stronger than in most of our glasses, and such partial order can lower the resistivity.", "In this cell, the program found no broadening at which the conductivity is level at 300 K.", "Among the checked alloys that were calculated at 100 to 200 µΩ cm, one constant did as well as this method (22%), so a small difference from another such alloy may not be real."]}}, "density_of_states": {"method": "Our sums over the same levels, in r²SCAN without spin, by our plane-wave PAW DFT code, each broadened by exp(−x²/s²) with s = 0.15 eV, and counting both spins.", "known_error": "It wasn't checked against measurements. A measured Sommerfeld coefficient is larger than the bare one, by the electrons' coupling to vibrations and spins.", "at_the_fermi_level_per_ev_and_atom": 0.53}, "run_times": ["r²SCAN ground state and Kubo–Greenwood sums in our DFT code (100 atoms): 206 s on 16 vCPUs (AMD EPYC)."]}